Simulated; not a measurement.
{"formula": "YMg3Zn4", "space_group": "P4/mmm", "property": "optical response and colour of a metal", "method": {"name": "r²SCAN", "program": "dft", "known_error": "In our tests on 21 metals, its reflectance near 633 nm missed the measured one by 4 percentage points in the median, but by 19 to 28 in copper, TiN and AuAl₂, and in an earlier test by 38 in VN."}, "notes": ["The spectrum is that of independent particles, without local fields or spin–orbit coupling. The free electrons' damping isn't calculated, but taken as 0.1 eV. The transitions between bands are smeared by 0.1 eV, and their lifetimes, which would smooth peaks and dips, are left out.", "A reflectance is a flat surface's at normal incidence, and the colour is that of its mirror reflection in daylight. They and ε are means over polarisations. The film is free-standing and has that mean ε, and the sunlight is AM1.5G. The sphere is far smaller than the wavelength, and a value for a range is a mean over photon energy.", "The lowest plasmon is taken as the first energy at which ε₁ rises through zero with an ε₂ under 2, or under 5 if that zero is sharp. The strongest peak of energy loss can lie far higher. Over 8 eV ε₁ often grazes zero, so the plasmon can be many eV wide, and another zero could have counted. Its energy hasn't been tested against measurement."], "structure": {"cell": {"a": 4.619, "c": 6.996}, "sites": [["Y", "1a", 0, 0, 0], ["Mg", "1b", 0, 0, 0.5], ["Mg", "1c", 0.5, 0.5, 0], ["Mg", "1d", 0.5, 0.5, 0.5], ["Zn", "4i", 0, 0.5, 0.2661]], "relaxed_in": "r²SCAN", "starting_structure": "a calculated one from the Alexandria database"}, "values": {"unscreened_plasma_energy_of_free_electrons_eV": 5.73, "least_unscreened_plasma_energy_over_polarisations_eV": 5.02, "polarisation_of_plasmon_and_onset": "across c", "lowest_plasmon_eV": 12.78, "interband_onset_eV": null, "reflectance_percent": {"450 nm": 68, "550 nm": 69, "633 nm": 69, "650 nm": 70}, "permittivity_at_633_nm": {"ε1": -15, "ε2": 23}, "interband_ε2": {"0.5 eV": 59, "0.75 eV": 45, "1 eV": 51, "1.25 eV": 44, "1.5 eV": 33, "2 eV": 22, "3 eV": 11, "5 eV": 5.0}, "plasmonic_quality_−ε1/ε2_at_633_nm": 0.65, "colour_CIELAB": {"L*": 86, "a*": 0, "b*": 1, "C*": 1}, "sunlight_absorbed_by_an_opaque_piece_percent": 28, "daylight_through_a_10_nm_film_percent": 19, "width_of_hyperbolic_range_eV": 0.0, "absorption_of_a_small_sphere_in_water_um2_per_um3": {"400 to 700 nm": 13, "700 to 1350 nm": 3.4}, "mean_interband_ε2_from_800_to_2500_nm": 46}, "ground_state": {"method": "r²SCAN", "program": "dft", "energy_above_hull_meV_per_atom": 56, "magnetic_order": "none"}, "notes_on_the_results": {"notes": ["The free electrons' plasma energy is 5.73 eV (6.1 across c and 5.0 along c). The plasmon is given for light polarised across c, where the crystal conducts best. With the transitions between bands, the lowest plasmon lies at 12.78 eV, where that polarisation's ε₁ rises through zero and ε₂, with the free electrons' part, is 0.33.", "For light polarised across c, the ε₂ of the transitions between bands is already over 1 at 0.3 eV, the lowest energy that is looked at, so no onset is given. A clear window, in which it stays under 1 just above the plasmon, is looked for only where the plasmon lies under 5 eV.", "At 633 nm, depending on the polarisation, it reflects 66% across c and 75% along c, a contrast of 9 points.", "The absorption of a small sphere of it in water has no strong, clear peak between 0.5 and 5 eV, but rises to 77 μm² per μm³ by 5 eV. The sphere's plasmon needs ε₁ near −3.5 and a small ε₂."]}, "run_times": {"this_property": ["r²SCAN single point with independent-particle optics (8 atoms, 392 k-points, 196-point k-mesh for the optics, 95 bands, k·p interpolation between the k-points): 45 s on 4 vCPUs (AMD EPYC)."]}}